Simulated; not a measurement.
{"formula": "PtRu2O6", "space_group": "P-3m1", "property": "Mössbauer parameters", "of": {"nucleus": "99Ru"}, "method": {"name": "r²SCAN", "program": "dft", "known_error": "In our tests its isomer shifts missed 11 measured ones by 0.06 mm/s on average, of a range of 1.9."}, "notes": ["The parameters are for atoms at rest. Velocities are for the γ ray of 89.4 keV. The coupling is eQVzz, for the excited level's tabulated quadrupole moment Q of +231 mb (Stone, IAEA, INDC(NDS)-0833, 2021).", "The hyperfine field rests on the calculated magnetic order, leaves out its orbital and dipolar parts, which can be as large, and isn't given as a value. In our tests on two oxides, with parallel spins, it was 0.9 and 2.9 times the measured one.", "The isomer shift is against Ru metal, from the density at the nucleus by a straight line that is fitted to the measured shifts of 11 sites. Four of those are complex ions, which we calculated in salts of our own choice. We haven't compared this nucleus's calculated couplings with measured ones.", "Spin–orbit coupling is left out, which can move the gradients at and beside Pt. In our tests it moved some heavy elements' by next to nothing, and Bi's in Bi₂Se₃ by over half.", "The gradients are those of the magnetic state, whose order, uneven filling of the orbitals or slight distortion can give a site a gradient or an asymmetry that the structure's symmetry forbids.", "The gradient at Ru depends on how its open d shell is filled, which spin–orbit coupling, left out here, can change. In our tests on four salts of Fe with nearly degenerate d orbitals, the splittings were mostly 1.6 to 3 times too large.", "The remaining notes are on the crystal's structure and ground state.", "The magnetic orders were compared without spin–orbit coupling, which is strong on Ru, and can change which is lowest.", "r²SCAN can choose the wrong magnetic order, or give one to a crystal that really has none."], "caution": "The crystal's structure or ground state is in some doubt; see the notes after the results.", "structure": {"cell": {"a": 8.672, "c": 4.571}, "sites": [["Pt", "1a", 0, 0, 0], ["Pt", "2d", "1/3", "2/3", 0.4764], ["Ru", "6g", 0.3562, 0, 0], ["O", "6i", 0.1187, 0.8813, 0.7949], ["O", "6i", 0.2228, 0.7772, 0.234], ["O", "6i", 0.445, 0.555, 0.727]], "relaxed_in": "r²SCAN", "starting_structure": "a calculated one from the Alexandria database"}, "values": {"sites": {"Ru": {"isomer_shift_mm_per_s": -0.25, "quadrupole_coupling_mm_per_s": 1.19, "Vzz_1e21_V_per_m2": 15.3, "asymmetry": 0.38, "Vzz_axis": "at 40° to its shortest bond (to O)", "contact_hyperfine_field_T": null}}}, "ground_state": {"method": "r²SCAN", "program": "dft", "energy_above_hull_meV_per_atom": 95, "magnetic_order": "antiferromagnetic"}, "notes_on_the_results": {"notes": ["At Ru the calculation gives a contact hyperfine field of size 17.8 T.", "By Löwdin's projections, Ru's d orbitals hold 6.29 electrons, and dxy + dx²−y² − (dxz + dyz)/2 − dz² is +0.44, with z along the axis of Vzz. These counts move charge from anions to cations, so they compare only between sites with like neighbours, and to about 0.03 electron. A positive imbalance makes Vzz more positive, but uneven p orbitals, which aren't counted, often outweigh it.", "The remaining notes are on the crystal's structure and ground state.", "The ground state's band edges weren't searched for again with spin–orbit coupling, so its gap with that may be too wide.", "Without a U, the gap in r²SCAN of a compound with moments on an open d shell can be several times too narrow."]}, "run_times": {"this_property": ["r²SCAN single point with electric field gradients (54 atoms, 180 k-points, spin-polarised): 69 s on 16 vCPUs (AMD EPYC).", "r²SCAN single point (54 atoms, 180 k-points, spin-polarised): 1.7 min on 16 vCPUs (AMD EPYC).", "Together these used 46 vCPU-minutes."]}}